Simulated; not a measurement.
{"formula": "Sr2RhPt", "space_group": "Amm2", "property": "optical response and colour of a metal", "method": {"name": "r²SCAN", "program": "dft", "known_error": "In our tests on 21 metals, its reflectance near 633 nm missed the measured one by 4 percentage points in the median, but by 19 to 28 in copper, TiN and AuAl₂, and in an earlier test by 38 in VN."}, "notes": ["The spectrum is that of independent particles, without local fields or spin–orbit coupling. The free electrons' damping isn't calculated, but taken as 0.1 eV. The transitions between bands are smeared by 0.1 eV, and their lifetimes, which would smooth peaks and dips, are left out.", "A reflectance is a flat surface's at normal incidence, and the colour is that of its mirror reflection in daylight. They and ε are means over polarisations. The film is free-standing and has that mean ε, and the sunlight is AM1.5G. The sphere is far smaller than the wavelength, and a value for a range is a mean over photon energy. The dip is the lowest clear local minimum from 390 to 750 nm, and its place is only rough.", "The lowest plasmon is taken as the first energy at which ε₁ rises through zero with an ε₂ under 2, or under 5 if that zero is sharp. The strongest peak of energy loss can lie far higher."], "values": {"unscreened_plasma_energy_of_free_electrons_eV": 3.15, "least_unscreened_plasma_energy_over_polarisations_eV": 2.22, "polarisation_of_plasmon_and_onset": "along a", "lowest_plasmon_eV": 6.6, "interband_onset_eV": null, "reflectance_percent": {"450 nm": 43, "550 nm": 39, "633 nm": 40, "650 nm": 39}, "permittivity_at_633_nm": {"ε1": 5.2, "ε2": 13}, "dip_in_reflectance": {"wavelength_nm": 520, "reflectance_percent": 38}, "interband_ε2": {"0.5 eV": 9.3, "0.75 eV": 9.6, "1 eV": 14, "1.25 eV": 14, "1.5 eV": 12, "2 eV": 13, "3 eV": 11, "5 eV": 5.3}, "colour_CIELAB": {"L*": 69, "a*": 3, "b*": -3, "C*": 4}, "sunlight_absorbed_by_an_opaque_piece_percent": 57, "daylight_through_a_10_nm_film_percent": 35, "width_of_hyperbolic_range_eV": 0.0, "absorption_of_a_small_sphere_in_water_um2_per_um3": {"400 to 700 nm": 15, "700 to 1350 nm": 7.6}, "mean_interband_ε2_from_800_to_2500_nm": 12}, "structure": {"cell": {"a": 4.624, "b": 4.6, "c": 10.434}, "sites": [["Sr", "2a", 0, 0, 0], ["Sr", "2b", 0.5, 0, 0.2874], ["Rh", "2a", 0, 0, 0.6853], ["Pt", "2b", 0.5, 0, 0.594]], "relaxed_in": "r²SCAN", "starting_structure": "a calculated one from the Alexandria database"}, "ground_state": {"method": "r²SCAN", "program": "dft", "energy_above_hull_meV_per_atom": 76, "magnetic_order": "none"}, "notes_on_the_results": {"notes": ["The free electrons' plasma energy is 3.15 eV (4.1 along a, 2.2 along b and 2.9 along c). The plasmon is given for light polarised along a, where the crystal conducts best. That polarisation's ε₁ first rises through zero at 0.81 eV, but with an ε₂ of 16 that is too damped to count as a plasmon. The lowest zero that is sharp, or has little loss, is the plasmon at 6.60 eV. By axis, the lowest plasmons are: 6.60 eV (a zero at 0.81 eV is too damped) along a, none under 8 eV (a zero at 0.50 eV is too damped) along b and none under 8 eV (a zero at 0.78 eV is too damped) along c.", "Up to 8 eV, the mean ε₂ of the transitions between bands has a local peak of 14 at 1.2 eV. For light polarised along a, the ε₂ of the transitions between bands is already over 1 at 0.3 eV, the lowest energy that is looked at, so no onset is given. A clear window, in which it stays under 1 just above the plasmon, is looked for only where the plasmon lies under 5 eV.", "At 633 nm, by axis, ε is 2.6 + 22i along a, 7.9 + 11i along b and 5.1 + 6.5i along c. Depending on the polarisation, it reflects 54% along a, 38% along b and 28% along c, a contrast of 25 points by the unrounded values.", "The absorption of a small sphere of it in water has no strong, clear peak between 0.5 and 5 eV, but rises to 103 μm² per μm³ by 5 eV. The sphere's plasmon needs ε₁ near −3.5 and a small ε₂.", "From 2.41 eV to 5.42 eV, ε₁ is negative for one polarisation and positive for another, and that is the widest of several such stretches. But to count as hyperbolic it has to be larger in size than ε₂ in both, and no such range is 0.05 eV wide. Within that stretch it comes nearest at 3.10 eV, where ε is −7.8 + 12i along a, 1.1 + 9.9i along b and 5.7 + 8.7i along c."]}, "run_times": {"this_property": ["r²SCAN single point with independent-particle optics (4 atoms, 640 k-points, 320-point k-mesh for the optics, 80 bands, k·p interpolation between the k-points): 58 s on 4 vCPUs (AMD EPYC)."]}}